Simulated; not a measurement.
{"formula": "KMgSb", "space_group": "P4/nmm", "property": "Bader charges", "method": {"name": "r²SCAN+rVV10, with Bader's analysis of the density", "program": "our DFT code", "known_error": "In our tests on over 100 crystals, our DFT code's and VASP's mean charges of an element differed by 0.01 e in the median, and by about 0.3 e at most, in perchlorates, where our DFT code's match a calculation with all the electrons."}, "notes": ["A Bader charge is not an oxidation state: in a salt it's usually smaller, and in an alloy it also counts how the atoms share the space.", "Our own script averages the atoms' charges, and gives any maximum of the density on a bond between two like atoms of a non-metal or metalloid to those atoms.", "The values leave out spin–orbit coupling.", "The remaining notes are on the crystal's structure and ground state.", "The gap in r²SCAN+rVV10 is typically 20 to 30% too narrow, by our tests.", "With spin–orbit coupling a gap in r²SCAN+rVV10 is usually too narrow, so it needn't be nearer the real one than the gap without."], "values": {"mean_charges_e": {"K": 0.75, "Mg": 1.54, "Sb": -2.29}, "mean_basin_volumes_Å3": {"K": 24.2, "Mg": 7.8, "Sb": 62.2}}, "structure": {"origin_choice": 2, "cell": {"a": 4.798, "c": 8.18}, "sites": [["K", "2c", 0.25, 0.25, 0.353], ["Mg", "2a", 0.75, 0.25, 0], ["Sb", "2c", 0.25, 0.25, 0.7987]], "relaxed_in": "r²SCAN+rVV10", "starting_structure": "a measured one from the Crystallography Open Database"}, "ground_state": {"method": "r²SCAN+rVV10", "program": "our DFT code", "energy_above_hull_meV_per_atom": 0, "magnetic_order": "none"}, "run_times": {"this_property": ["Our DFT code, r²SCAN+rVV10 single point with Bader charges (6 atoms, 192 k-points): 10 s on 4 vCPUs (AMD EPYC)."]}}